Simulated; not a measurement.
{"formula": "Y2Rh3Sn5", "space_group": "Cmc2_1", "property": "vacancy", "of": {"defect": "Y vacancy", "site": ["Y", "4a", 0, 0.3281, 0.0193], "charge": 0}, "method": {"name": "r²SCAN supercell, relaxed in a fixed cell", "program": "dft", "known_error": "In 25 pure metals the vacancy's energy was 0.3 eV from the measured one on average and up to 1.1 eV off; no alloy or metallic compound was checked, and of magnetic compounds only two oxides, whose O vacancies were 0.3 and 0.9 eV too high."}, "notes": ["It is in a supercell of 80 atoms that repeats every 11.4 Å.", "In the compound the chemical potential of Y is at most its element's, and wherever it is lower, the vacancy costs less by as much.", "An element's sites are numbered in the order in which the structure lists them.", "The values leave out spin–orbit coupling."], "values": {"formation_energy_with_its_atom_put_in_its_element_eV": 2.99, "the_same_with_no_atom_moved_eV": 3.32, "element_as": "hcp Y (space group P6_3/mmc, ferromagnetic in r²SCAN, unlike the real metal; the moments lower that metal by about 40 meV per Y atom)", "change_of_net_moment_muB": 0.0}, "structure": {"cell": {"a": 4.409, "b": 26.391, "c": 7.224}, "sites": [["Y", "4a", 0, 0.0244, 0], ["Y", "4a", 0, 0.3281, 0.0193], ["Rh", "4a", 0, 0.1063, 0.7446], ["Rh", "4a", 0, 0.2776, 0.5276], ["Rh", "4a", 0, 0.4494, 0.7784], ["Sn", "4a", 0, 0.0963, 0.3747], ["Sn", "4a", 0, 0.2051, 0.8131], ["Sn", "4a", 0, 0.2103, 0.2403], ["Sn", "4a", 0, 0.3801, 0.4928], ["Sn", "4a", 0, 0.4526, 0.1617]], "relaxed_in": "r²SCAN", "starting_structure": "a measured one from the Crystallography Open Database"}, "ground_state": {"method": "r²SCAN", "program": "dft", "energy_above_hull_meV_per_atom": 0, "magnetic_order": "none"}, "notes_on_the_results": {"notes": ["Of the sites that DFT relaxed, the cheapest is Y2.", "Relaxing moves the nearest atoms: 10 Sn by 0.03 to 0.14 Å inwards; 5 Rh by 0.07 Å outwards on average.", "A learned potential (PET-OMat) gave DFT its first guesses, and found no other low minimum by pushing the atoms around this vacancy. Also relaxed: Y1, 0.94 eV higher (its largest move is Sn's 0.18 Å). That comparison is only on the relaxation's coarser k-points."]}, "run_times": {"this_property": ["The learned potential PET-OMat, relaxations of a supercell with a vacancy (79 atoms, 2 defect positions): 63 s on 16 vCPUs (AMD EPYC).", "r²SCAN relaxation in a fixed cell, 3 runs (12 k-points): from 2.4 min (79 atoms, 4 steps) to 3.3 min (79 atoms, 5 steps) on 16 vCPUs (Intel Xeon), summing to 8.8 min.", "r²SCAN single point, 5 runs (79 atoms): from 3.8 min (12 k-points, spin-polarised) to 13 min (100 k-points) on 16 vCPUs (Intel Xeon), summing to 32 min.", "r²SCAN single point, 4 runs: from 28 s (20 atoms, 48 k-points) to 4.7 min (20 atoms, 400 k-points) on 4 vCPUs, summing to 12 min.", "Together these used 12 vCPU-hours.", "Its runs, timed or not, include those on the perfect crystal, but not any shared ones behind its element's energy."]}}